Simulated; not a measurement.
{"formula": "Sr3ZnO4", "space_group": "Cmmm", "property": "orbital make-up of the electronic states", "method": {"name": "r²SCAN, with Löwdin's projections of the states", "program": "our DFT code", "known_error": "In our tests on 61 crystals, our DFT code and VASP agreed within 0.05 eV on a centre and 1 point on a share nine times in ten, but another choice of orbitals often changes a share by 10 to 60% of itself, and typically moves a centre by 0.1 eV, or by 0.3 for an early metal's d and 0.7 for a metal's p."}, "notes": ["Our DFT code projects the states on free atoms' orbitals, made orthogonal by Löwdin's method, and our own script averages over energy, so counts and shares are approximate.", "A shell's centre is the mean energy of the middle 80% of its filled states, over all its element's atoms, and its marks are the means around their 10% and 90% points. Its count includes its share of the bonds, so a formally empty shell has one too.", "What a shell has below the lowest energy that is counted, as in the 2s bands of N, O and F, is left out, so its count can be short.", "In our tests against measurement (in arXiv:1505.05245 and arXiv:2007.11150), r²SCAN put the d states of Zn and Cd 1.6 to 3.2 eV too high.", "Energies are from the valence-band top, and states are counted down to −12 eV, or −17 for Zn 3d. A shell may have gaps between its marks, so its centre is a mean and needn't be a level. Weight in a distant band can pull a mark far out, and the centre too.", "The shares of the highest filled and the lowest empty state are means over any states that are degenerate with them. Those within 0.3 eV can differ, since a flatter band nearby can outweigh that state.", "The empty d shell of Sr is projected on for the shares, and not for the counts.", "The d shell of Sr is wide enough to take in part of the neighbours' states, so its weight in the filled states can be too high.", "The remaining notes are on the crystal's structure and ground state.", "The gap in r²SCAN is typically 20 to 30% too narrow, by our tests."], "caution": "Some of these results are doubtful; see the notes after them.", "values": {"filled_shells": {"Zn 3d": {"electrons_per_atom": 10.0, "centre_eV": -5.14, "lower_mark_eV": -5.3, "upper_mark_eV": -4.7}, "O 2p": {"electrons_per_atom": 5.3, "centre_eV": -1.12, "lower_mark_eV": -2.5, "upper_mark_eV": -0.3}}, "shares_within_0.3_eV_of_the_valence_band_top_percent": {"O 2p": 89, "Sr 4d": 4, "Zn 3d": 2, "the rest": 5}, "shares_within_0.3_eV_of_the_conduction_band_bottom_percent": {"O 2p": 11, "Sr 4d": 5, "the rest": 84}, "shares_of_the_highest_filled_state_percent": {"O 2p": 96, "the rest": 4}, "shares_of_the_lowest_empty_state_percent": {"O 2p": 6, "Sr 4d": 5, "Zn 3d": 1, "the rest": 88}}, "structure": {"cell": {"a": 6.946, "b": 10.49, "c": 3.414}, "sites": [["Sr", "2a", 0, 0, 0], ["Sr", "4f", 0.25, 0.25, 0.5], ["Zn", "2b", 0.5, 0, 0], ["O", "4h", 0.2903, 0, 0.5], ["O", "4i", 0, 0.2312, 0]], "relaxed_in": "r²SCAN", "starting_structure": "a guess, made by putting other elements into a known structure and scaling its cell"}, "ground_state": {"method": "r²SCAN", "program": "our DFT code", "energy_above_hull_meV_per_atom": 192, "magnetic_order": "none"}, "notes_on_the_results": {"notes": ["The rest of the states lies in shells that aren't named, such as most elements' outer s, or in no orbital, as between the atoms. At the conduction-band bottom it is so large that the named shells are a poor description. Most metals' empty p shells aren't projected on, so their neighbours' counts and shares take in part of that weight."]}, "run_times": {"this_property": ["Our DFT code, r²SCAN single point with density of states, 2 runs (8 atoms, 200 k-points, 1,600-point k-mesh for the density of states): 8 to 16 s each on 16 vCPUs (AMD EPYC).", "Of these, the runs added for the analysis of the shells (methods run: r²SCAN) used 4.3 vCPU-minutes.", "Of these, the runs added for the analysis of the band edges (methods run: r²SCAN) used 2.1 vCPU-minutes.", "A calculation may also rest on runs that weren't added for it."]}}